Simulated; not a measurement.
{"formula": "CrP", "space_group": "Pnma", "property": "pair of antisites", "of": {"defect": "Cr and P on each other's sites", "charge": 0}, "method": {"name": "r²SCAN supercell, relaxed in a fixed cell", "program": "dft", "known_error": "It wasn't checked against measurement; in our tests larger cells changed it by up to 0.52 eV, and may change it by more where the two atoms aren't neighbours or leave their sites."}, "notes": ["Two nearby atoms of unlike elements, from among Cr and P, were exchanged in an antiferromagnetic supercell of 64 atoms that repeats every 10.6 Å, and all atoms were relaxed in the fixed cell.", "The remaining notes are on the crystal's structure and ground state.", "A non-collinear magnetic order, of which none was calculated, may be lower.", "r²SCAN can give a metal moments that are too large, or that the real one lacks, and can choose the wrong order."], "caution": "The crystal's structure or ground state is in some doubt; see the notes after the results.", "structure": {"cell": {"a": 5.367, "b": 3.481, "c": 5.962}, "sites": [["Cr", "4c", 0.0124, 0.25, 0.2078], ["P", "4c", 0.1995, 0.25, 0.5785]], "relaxed_in": "r²SCAN", "starting_structure": "a calculated one from the Materials Project"}, "values": {"energy_to_exchange_two_nearby_atoms_eV": 4.59}, "ground_state": {"method": "r²SCAN", "program": "dft", "energy_above_hull_meV_per_atom": 0, "magnetic_order": "antiferromagnetic"}, "notes_on_the_results": {"notes": ["The cheapest pair is Cr–P (2.39 Å), whose exchange takes 4.59 eV.", "The mean distance to the atoms that were nearest to each site goes from 2.43 to 2.84 Å with P on Cr's site (5 P and 1 Cr, which end at 2.15 to 3.58 Å) and from 2.43 to 2.55 Å with Cr on P's site (1 P and 5 Cr, which end at 2.15 to 3.01 Å). Those atoms are each site's nearest before the swap, and needn't be so afterwards. The distances that shorten by 0.4 Å or more, to under 3.6 Å, are 2 Cr–P from 3.03 to 2.40 Å, 2 Cr–P from 2.91 to 2.40 Å, 1 Cr–P from 3.37 to 2.48 Å, 1 Cr–Cr from 4.06 to 3.36 Å, 2 Cr–Cr from 4.27 to 3.45 Å, 1 P–P from 3.88 to 3.30 Å and 2 more, which may include new bonds. In all, 1 P and 1 Cr move by 0.9 to 1.1 Å.", "The exchanged atoms' moments: Cr +1.5 μB, against −2.3 on its own site. Each is counted in a sphere whose size follows the atom's shortest bond, so part of a change can come from that. It has a net moment of 3.44 μB.", "A learned potential (PET-OMat) gave DFT its first guesses, and found no other low minimum by pushing the atoms around this pair, leaving aside any in which it goes back. Also relaxed: Cr–P (2.45 Å), 0.18 eV higher. That comparison is only on the relaxation's coarser k-points. Further pairs were relaxed only with that potential, which puts Cr–P (2.43 Å) and Cr–P (2.44 Å) higher, though it can misrank them. The relaxation kept any symmetry that the pair has, which may be all that stops its atoms from going back.", "The remaining notes are on the crystal's structure and ground state.", "Learned potentials relaxed some other structures of this formula and put them higher, and DFT didn't calculate them, so one may still be lower."]}, "run_times": {"this_property": ["The learned potential PET-OMat, relaxations of a supercell with an antisite pair (64 atoms, 4 defect positions): 47 s on 16 vCPUs (AMD EPYC).", "r²SCAN relaxation in a fixed cell, 3 runs (64 atoms, 3×3×3 k-mesh, spin-polarised): from 1.8 min (5 steps) to 3.5 min (7 steps) on 16 vCPUs (AMD EPYC), summing to 7.9 min.", "r²SCAN single point, 4 runs (spin-polarised): from 21 s (8 atoms, 1,536 k-points) to 5.1 min (64 atoms, 192 k-points) on 16 vCPUs (AMD EPYC), summing to 9.7 min.", "r²SCAN single point (8 atoms, 216 k-points, spin-polarised): 20 s on 4 vCPUs (AMD EPYC).", "Together these used 4.9 vCPU-hours.", "Its runs, timed or not, include those on the perfect crystal."]}}